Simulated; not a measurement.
{"formula": "Zn2SnSe4", "space_group": "I-42m", "property": "band gap under pressure", "method": {"name": "r²SCAN+rVV10, from cells of slightly less and more volume with the shape and atoms relaxed, at 0 K", "program": "dft", "known_error": "In our tests of r²SCAN on nine mostly stiff crystals without moments, the gap's dE/d ln V was on average 1.0 eV from the measured one and its dE/dP 7 meV per GPa, though a soft crystal's error per GPa can be many times that."}, "notes": ["The slopes leave out spin–orbit coupling, which can change them.", "The remaining notes are on the crystal's structure and ground state.", "The gap in r²SCAN+rVV10 is typically 20 to 30% too narrow, by our tests.", "With spin–orbit coupling a gap in r²SCAN+rVV10 is usually too narrow, so it needn't be nearer the real one than the gap without."], "caution": "Some of these results are doubtful; see the notes after them.", "values": {"gap_slope_with_pressure_meV_per_GPa": null, "gap_slope_with_log_volume_eV": null, "least_direct_gap_slope_with_log_volume_eV": null, "hydrostatic_bulk_modulus_GPa": 40.2}, "structure": {"cell": {"a": 5.627, "c": 11.143}, "sites": [["Zn", "4d", 0, 0.5, 0.25], ["Sn", "2a", 0, 0, 0], ["Se", "8i", 0.229, 0.229, 0.378]], "relaxed_in": "r²SCAN+rVV10", "starting_structure": "a calculated one, made by putting other elements into a structure from the Materials Project or the Crystallography Open Database and relaxing it with the learned potential PET-OMat"}, "ground_state": {"method": "r²SCAN+rVV10", "program": "dft", "energy_above_hull_meV_per_atom": 25, "band_gap_eV": 1.43, "band_gap_with_spin_orbit_eV": 1.33, "magnetic_order": "none"}, "notes_on_the_results": {"notes": ["With 2% less and more volume (steps of 0.02 in ln V), and the shape and atoms relaxed, the pressure changes by +0.84 and −0.77 GPa, which is a bulk modulus of 40.2 GPa. Each 1% of volume changes a by 0.38% and c by 0.23%.", "The r²SCAN+rVV10 gap changes by −18 meV when squeezed and by +9 meV when stretched. Those make no single slope. The squeezed side alone gives a dE/d ln V of 0.88 eV and the stretched side 0.43, and neither counts as a result.", "The least direct gap changes by −18 meV when squeezed and by +9 meV when stretched. Those make no single slope. The squeezed side alone gives a dE/d ln V of 0.88 eV and the stretched side 0.43, and neither counts as a result."]}, "run_times": {"this_property": ["r²SCAN+rVV10 relaxation in a fixed cell, 5 runs (7 atoms, 245 k-points): from 7 s (1 step) to 12 s (4 steps) on 16 vCPUs (AMD EPYC), summing to 43 s.", "r²SCAN+rVV10 single point with band energies, 3 runs (7 atoms, 75 k-points): from 10 s (bands at 40 k-points) to 10 s (bands at 37 k-points) on 4 vCPUs (AMD EPYC), summing to 30 s.", "Together these used 13 vCPU-minutes."]}}